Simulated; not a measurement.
{"formula": "Ni2Zr3B2N3", "space_group": "I4/mmm", "property": "plasma frequency and Fermi velocity", "method": {"name": "r²SCAN", "program": "The DFT code and BoltzTraP2 26.3.1", "known_error": "In our tests on 28 metals, its plasma frequencies missed the measured ones by 13% in the median and were mostly too high, most of all in the magnets Fe and FeSn, at 1.7 and 2.6 times the measured."}, "notes": ["BoltzTraP2 interpolated the bands from 264 irreducible k-points. The sums over the Fermi surface are at 300 K, without spin–orbit coupling. The plasma frequency is Drude's, unscreened. All electrons are taken to have one mean free path λ, which isn't calculated. Correlations that make electrons heavier are left out.", "These are the figures of the magnetic order that is given, and can change much with that order."], "caution": "The crystal's structure or ground state is in some doubt; see the notes after the results.", "structure": {"cell": {"a": 3.315, "c": 19.348}, "sites": [["Ni", "4d", 0, 0.5, 0.25], ["Zr", "2a", 0, 0, 0], ["Zr", "4e", 0, 0, 0.3721], ["B", "4e", 0, 0, 0.1875], ["N", "2b", 0, 0, 0.5], ["N", "4e", 0, 0, 0.1104]], "relaxed_in": "r²SCAN", "starting_structure": "a calculated one from the Alexandria database"}, "values": {"plasma_frequency_eV": 3.84, "rms_fermi_velocity_1e5_m_per_s": 4.65, "resistivity_times_mean_free_path_1e-16_ohm_m2": 16.4, "lowest_plasma_frequency_eV": 2.21, "highest_plasma_frequency_eV": 4.44, "resistivity_times_mean_free_path_along_best_axis_1e-16_ohm_m2": 12.6, "resistivity_times_mean_free_path_along_worst_axis_1e-16_ohm_m2": 42.3}, "ground_state": {"method": "r²SCAN", "program": "dft", "energy_above_hull_meV_per_atom": 51, "magnetic_order": "antiferromagnetic"}, "notes_on_the_results": {"notes": ["The plasma frequency is 4.44 eV in the ab plane and 2.21 along c, with a root mean square of 3.84. On their own k-mesh, these sums have 0.28 states per eV and atom at the Fermi level.", "The resistivity times λ is 12.6 × 10⁻¹⁶ Ω m² in the ab plane and 42.3 along c, with a harmonic mean of 16.4.", "The remaining notes are on the crystal's structure and ground state.", "DFT often gives a metal weak moments that the real one lacks, so this one's may not be real."]}, "run_times": {"this_property": ["r²SCAN single point with band energies, 5 runs (20 atoms, 512 k-points, spin-polarised): from 34 s (bands at 56 k-points) to 2.8 min (bands at 320 k-points) on 16 vCPUs, summing to 5.9 min.", "BoltzTraP2, band interpolation and Boltzmann transport, 3 runs (20 atoms, 20 bands): from 5 s (56 irreducible k-points) to 9 s (264 irreducible k-points) on 4 vCPUs (AMD EPYC), summing to 20 s.", "Together these used 96 vCPU-minutes."]}}